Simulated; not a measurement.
{"formula": "Cu2MnSiS4", "space_group": "Pmn2_1", "property": "phonon spectrum", "method": {"name": "harmonic phonons by finite displacements in r²SCAN", "program": "The DFT code for the forces and phonopy 4.13 for the interpolation, with our own scripts for the force constants and sums", "known_error": "In our tests of r²SCAN on magnetic insulators, mostly with a U, the highest optical frequency at Γ, without any longitudinal shift, was typically 1% from the measured one and at worst 35% (17 crystals), and the entropy, which lacks the spins' part, up to 22% too low (4)."}, "notes": ["The force constants are from frozen waves at 8 distinct wavevectors, on a superlattice that is at least 12 Å across.", "Its magnetic state has less symmetry than its space group, as has any distortion that comes with it, which can split modes, and where it makes two kinds of one named point, the softer is listed.", "The LO–TO splitting is from Born charges and ε∞ found by perturbation theory with PBEsol+U, on the crystal as relaxed in PBEsol+U, with a U of 3.9 eV on Mn, so the longitudinal modes and the highest frequency are less sure than the rest.", "The optical frequencies at Γ are without the shift of the longitudinal modes.", "The sums over the modes are given whether or not the crystal survives to each temperature, and leave out anharmonicity, thermal expansion and the spins' part.", "An instability between the calculated wavevectors could be missed, as could a weak one to a uniform strain.", "The Debye temperature is that of a Debye spectrum with the same mean frequency, and can lie far from the usual one, which rests on the sound waves.", "The dispersion's lines are in the reciprocal axes of the conventional cell, and run from Γ up to the wave that doubles the primitive cell. A point with * is interpolated, which is least sure for the lowest branches, and can make a real mode imaginary. At ζ = 0 the longitudinal modes have their shift for that direction. The moments make some equivalent directions unlike. Each line is only one of those, and its indices don't say which.", "Wavevectors q are in the reciprocal axes of the conventional cell.", "The remaining notes are on the crystal's structure and ground state.", "r²SCAN can choose the wrong magnetic order, or give one to a crystal that really has none."], "caution": "The crystal's structure or ground state is in some doubt; see the notes after the results.", "values": {"has_imaginary_modes": false, "highest_frequency_cm-1": 536, "optical_frequencies_at_gamma_cm-1": [61, 69, 74, 77, 85, 86, 89, 91, 101, 106, 115, 117, 118, 124, 138, 181, 190, 200, 206, 207, 221, 243, 262, 264, 272, 274, 274, 285, 287, 289, 308, 309, 309, 309, 311, 318, 323, 383, 383, 489, 490, 497, 499, 506, 512], "highest_longitudinal_frequency_at_gamma_cm-1": 533, "frequencies_at_zone_boundary_cm-1": {"q = (0, 1/2, 0)": [54, 56, 62, 62, 68, 74, 76, 81, 83, 85, 100, 102, 106, 109, 116, 118, 127, 134, 190, 196, 205, 206, 212, 212, 247, 258, 262, 273, 273, 274, 280, 283, 294, 298, 304, 307, 315, 315, 318, 321, 382, 384, 491, 494, 496, 501, 504, 536], "q = (1/2, 0, 0)": [54, 54, 54, 54, 79, 79, 87, 87, 89, 89, 104, 104, 113, 113, 123, 123, 138, 138, 179, 179, 193, 193, 213, 213, 257, 257, 261, 261, 278, 278, 288, 288, 297, 297, 306, 306, 315, 315, 325, 325, 382, 382, 491, 491, 500, 500, 517, 517], "q = (0, 0, 1/2)": [56, 56, 61, 61, 76, 76, 78, 78, 80, 80, 99, 99, 105, 105, 113, 113, 139, 139, 189, 189, 209, 209, 210, 210, 258, 258, 273, 273, 276, 276, 287, 287, 298, 298, 307, 307, 307, 307, 315, 315, 386, 386, 495, 495, 505, 505, 515, 515], "q = (0, 1/2, 1/2)": [65, 65, 76, 76, 77, 77, 81, 81, 81, 81, 98, 98, 103, 103, 108, 108, 143, 143, 200, 200, 206, 206, 213, 213, 257, 257, 273, 273, 278, 278, 279, 279, 288, 288, 306, 306, 313, 313, 314, 314, 385, 385, 497, 497, 503, 503, 516, 516], "q = (1/2, 0, 1/2)": [66, 66, 75, 75, 76, 76, 80, 80, 84, 84, 103, 103, 108, 108, 122, 122, 149, 149, 191, 191, 197, 197, 207, 207, 263, 263, 266, 266, 280, 280, 287, 287, 294, 294, 305, 305, 309, 309, 318, 318, 385, 385, 495, 495, 501, 501, 515, 515], "q = (1/2, 1/2, 0)": [66, 66, 68, 68, 71, 71, 79, 79, 95, 95, 104, 104, 111, 111, 124, 124, 139, 139, 190, 190, 197, 197, 212, 212, 249, 249, 265, 265, 274, 274, 289, 289, 295, 295, 304, 304, 316, 316, 318, 318, 382, 382, 492, 492, 496, 496, 521, 521], "q = (1/2, 1/2, 1/2)": [68, 68, 75, 75, 80, 80, 81, 81, 90, 90, 104, 104, 105, 105, 120, 120, 150, 150, 198, 198, 199, 199, 214, 214, 256, 256, 268, 268, 278, 279, 290, 290, 294, 295, 298, 298, 306, 306, 316, 316, 384, 384, 500, 500, 505, 505, 510, 510]}, "dispersion_cm-1": {"(ζ, 0, 0)": {"ζ = 0": [0, 0, 0, 61, 69, 74, 78, 85, 86, 89, 91, 101, 106, 115, 117, 118, 124, 138, 181, 190, 205, 206, 207, 221, 243, 262, 264, 273, 273, 275, 287, 289, 292, 309, 309, 309, 311, 311, 318, 323, 383, 383, 490, 497, 499, 506, 512, 512], "ζ = 1/4*": [29, 29, 59, 68, 70, 75, 79, 83, 88, 91, 94, 104, 109, 116, 117, 120, 126, 139, 181, 188, 199, 200, 209, 219, 249, 259, 260, 269, 276, 278, 286, 287, 296, 304, 305, 309, 312, 316, 321, 324, 383, 383, 490, 496, 497, 505, 514, 515], "ζ = 1/2": [54, 54, 54, 54, 79, 79, 87, 87, 89, 89, 104, 104, 113, 113, 123, 123, 138, 138, 179, 179, 193, 193, 213, 213, 257, 257, 261, 261, 278, 278, 288, 288, 297, 297, 306, 306, 315, 315, 325, 325, 382, 382, 491, 491, 500, 500, 517, 517]}, "(0, ζ, 0)": {"ζ = 0": [0, 0, 0, 61, 69, 74, 77, 85, 86, 89, 91, 102, 106, 115, 117, 118, 124, 138, 185, 190, 200, 206, 207, 221, 243, 262, 264, 272, 273, 274, 285, 287, 289, 308, 309, 309, 310, 311, 323, 324, 383, 384, 489, 490, 497, 499, 507, 533], "ζ = 1/4*": [33, 33, 61, 66, 68, 79, 80, 81, 84, 85, 87, 102, 103, 111, 116, 118, 125, 137, 186, 194, 202, 207, 207, 218, 245, 258, 266, 271, 273, 277, 279, 286, 292, 303, 304, 308, 313, 314, 321, 323, 383, 384, 490, 491, 499, 500, 504, 534], "ζ = 1/2": [54, 56, 62, 62, 68, 74, 76, 81, 83, 85, 100, 102, 106, 109, 116, 118, 127, 134, 190, 196, 205, 206, 212, 212, 247, 258, 262, 273, 273, 274, 280, 283, 294, 298, 304, 307, 315, 315, 318, 321, 382, 384, 491, 494, 496, 501, 504, 536]}, "(0, 0, ζ)": {"ζ = 0": [0, 0, 0, 61, 69, 75, 77, 85, 86, 89, 91, 101, 106, 115, 117, 118, 124, 138, 181, 190, 200, 207, 210, 221, 243, 262, 264, 272, 273, 274, 285, 287, 294, 308, 309, 309, 309, 313, 318, 330, 383, 383, 489, 497, 499, 506, 512, 515], "ζ = 1/4*": [33, 34, 63, 69, 71, 77, 79, 79, 82, 85, 89, 99, 105, 112, 113, 116, 119, 143, 186, 190, 204, 209, 210, 216, 247, 267, 269, 273, 273, 273, 286, 287, 297, 298, 307, 308, 309, 311, 318, 323, 384, 386, 491, 498, 499, 508, 511, 515], "ζ = 1/2": [56, 56, 61, 61, 76, 76, 78, 78, 80, 80, 99, 99, 105, 105, 113, 113, 139, 139, 189, 189, 209, 209, 210, 210, 258, 258, 273, 273, 276, 276, 287, 287, 298, 298, 307, 307, 307, 307, 315, 315, 386, 386, 495, 495, 505, 505, 515, 515]}}, "density_of_states": {"bin_width_cm-1": 40, "percent_of_modes": [1, 14, 18, 5, 5, 7, 13, 19, 1, 4, 0, 0, 12, 1]}, "mean_frequency_cm-1": 235, "mean_frequency_by_element_cm-1": {"Cu": 117, "Mn": 155, "Si": 380, "S": 279}, "debye_temperature_of_the_mean_frequency_K": 451, "widest_gap_cm-1": 103, "branch_groups": [{"branches": 18, "range_cm-1": [0, 150], "kinetic_energy_percent": {"Cu": 55, "Mn": 23, "S": 19}}, {"branches": 6, "range_cm-1": [179, 221], "kinetic_energy_percent": {"S": 48, "Si": 24, "Cu": 19}}, {"branches": 16, "range_cm-1": [243, 330], "kinetic_energy_percent": {"S": 84}}, {"branches": 2, "range_cm-1": [382, 386], "kinetic_energy_percent": {"S": 98}}, {"branches": 6, "range_cm-1": [489, 536], "kinetic_energy_percent": {"Si": 61, "S": 39}}], "zero_point_energy_meV_per_atom": 43.8, "vibrational_free_energy_meV_per_atom": {"50 K": 43, "100 K": 40, "200 K": 25, "298 K": 0, "600 K": -117, "1000 K": -331}, "vibrational_entropy_J_per_K_mol_atoms": {"50 K": 3.1, "100 K": 9.2, "200 K": 20.2, "298 K": 28.5, "600 K": 44.7, "1000 K": 57.2}, "isochoric_heat_capacity_J_per_K_mol_atoms": {"50 K": 5.9, "100 K": 12.2, "200 K": 19.2, "298 K": 21.9, "600 K": 24.1, "1000 K": 24.6}, "isochoric_specific_heat_at_298_K_J_per_g_K": 0.518, "mean_on_site_force_constant_N_per_m": {"Cu": 65, "Mn": 103, "Si": 281, "S": 170}, "rms_displacement_along_one_axis_at_298_K_Å": {"Cu": 0.122, "Mn": 0.113, "Si": 0.086, "S": 0.095}, "rms_displacement_along_one_axis_at_0_K_Å": {"Cu": 0.053, "Mn": 0.052, "Si": 0.048, "S": 0.05}, "rms_displacement_by_axis_at_298_K_Å": {"Cu": {"a": 0.124, "b": 0.126, "c": 0.116}, "Mn": {"a": 0.11, "b": 0.119, "c": 0.112}, "Si": {"a": 0.087, "b": 0.087, "c": 0.085}, "S": {"a": 0.096, "b": 0.096, "c": 0.093}}}, "structure": {"cell": {"a": 7.49, "b": 6.38, "c": 6.16}, "sites": [["Cu", "4b", 0.2485, 0.1764, 0], ["Mn", "2a", 0, 0.3441, 0.4913], ["Si", "2a", 0, 0.6762, 0.9909], ["S", "2a", 0, 0.3569, 0.8838], ["S", "2a", 0, 0.6904, 0.3388], ["S", "4b", 0.2312, 0.8364, 0.8696]], "relaxed_in": "r²SCAN", "starting_structure": "a calculated one from the Materials Project"}, "ground_state": {"method": "r²SCAN", "program": "dft", "energy_above_hull_meV_per_atom": 0, "magnetic_order": "antiferromagnetic"}, "notes_on_the_results": {"notes": ["The zone's boundary is listed only where a wave doubles the cell. The softest mode there has 48% of its kinetic energy on Cu, 30% on S and 15% on Mn, and moves the atoms mostly along a. Cu moves furthest.", "The forces are those of its calculated antiferromagnetic order at 0 K.", "The remaining notes are on the crystal's structure and ground state.", "Without a U, the gap in r²SCAN of a compound with moments on an open d shell can be several times too narrow."]}, "run_times": {"this_property": ["r²SCAN single point, 217 runs (spin-polarised): from 30 s (32 atoms, 48 k-points) to 2.6 min (64 atoms, 24 k-points) on 16 vCPUs, summing to 4.6 h.", "PBEsol+U single point (32 atoms, 16 k-points, spin-polarised): 30 s on 4 vCPUs (AMD EPYC).", "PBEsol+U single point (32 atoms, 72 k-points, spin-polarised): 38 s on 16 vCPUs (AMD EPYC).", "PBEsol+U relaxation (32 atoms, 16 k-points, spin-polarised, 5 steps): 29 s on 16 vCPUs (AMD EPYC).", "PBEsol+U single point with band energies, 2 runs (32 atoms, 72 k-points, spin-polarised): 35 s (bands at 5 k-points) and 1.8 min (bands at 75 k-points) on 16 vCPUs (AMD EPYC).", "PBEsol+U DFPT permittivity and Born charges with their ground state (32 atoms, 32 k-points, 256-point k-mesh for the field's response in a reduced basis, spin-polarised): 13 min on 32 vCPUs (AMD EPYC).", "phonopy, phonon spectrum and thermal properties from given force constants (16 atoms): 10 s on 4 vCPUs (Intel Xeon).", "phonopy, phonon density of states from given force constants (16 atoms): 4 s on 4 vCPUs (Intel Xeon).", "phonopy, phonon dispersion from given force constants (16 atoms): 1 s on 4 vCPUs (Intel Xeon).", "Together these used 82 vCPU-hours."]}}